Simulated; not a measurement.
{"formula": "LaNiPtSb2", "space_group": "P4/nmm", "property": "optical response and colour of a metal", "method": {"name": "r²SCAN", "program": "dft", "known_error": "In our tests on 21 metals, its reflectance near 633 nm missed the measured one by 4 percentage points in the median, but by 19 to 28 in copper, TiN and AuAl₂, and in an earlier test by 38 in VN."}, "notes": ["The spectrum is that of independent particles, without local fields or spin–orbit coupling. The free electrons' damping isn't calculated, but taken as 0.1 eV. The transitions between bands are smeared by 0.1 eV, and their lifetimes, which would smooth peaks and dips, are left out.", "A reflectance is a flat surface's at normal incidence, and the colour is that of its mirror reflection in daylight. They and ε are means over polarisations. The film is free-standing and has that mean ε, and the sunlight is AM1.5G. The sphere is far smaller than the wavelength, and a value for a range is a mean over photon energy. The dip is the lowest clear local minimum from 390 to 750 nm, and its place is only rough.", "r²SCAN misplaces the f levels of La, so the transitions from or to them are unreliable.", "The lowest plasmon is taken as the first energy at which ε₁ rises through zero with an ε₂ under 2, or under 5 if that zero is sharp. The strongest peak of energy loss can lie far higher. Over 8 eV ε₁ often grazes zero, so the plasmon can be many eV wide, and another zero could have counted. Its energy hasn't been tested against measurement."], "values": {"unscreened_plasma_energy_of_free_electrons_eV": 3.94, "least_unscreened_plasma_energy_over_polarisations_eV": 3.31, "polarisation_of_plasmon_and_onset": "across c", "lowest_plasmon_eV": 14.61, "interband_onset_eV": null, "reflectance_percent": {"450 nm": 45, "550 nm": 48, "633 nm": 52, "650 nm": 53}, "permittivity_at_633_nm": {"ε1": -1.4, "ε2": 16}, "dip_in_reflectance": {"wavelength_nm": 400, "reflectance_percent": 41}, "interband_ε2": {"0.5 eV": 58, "0.75 eV": 47, "1 eV": 30, "1.25 eV": 18, "1.5 eV": 21, "2 eV": 16, "3 eV": 11, "5 eV": 8.2}, "plasmonic_quality_−ε1/ε2_at_633_nm": 0.08, "colour_CIELAB": {"L*": 75, "a*": 1, "b*": 4, "C*": 4}, "sunlight_absorbed_by_an_opaque_piece_percent": 45, "daylight_through_a_10_nm_film_percent": 30, "width_of_hyperbolic_range_eV": 0.0, "absorption_of_a_small_sphere_in_water_um2_per_um3": {"400 to 700 nm": 17, "700 to 1350 nm": 6.6}, "mean_interband_ε2_from_800_to_2500_nm": 32}, "structure": {"origin_choice": 2, "cell": {"a": 4.636, "c": 9.979}, "sites": [["La", "2c", 0.25, 0.25, 0.246], ["Ni", "2c", 0.25, 0.25, 0.6114], ["Pt", "2a", 0.75, 0.25, 0], ["Sb", "2b", 0.75, 0.25, 0.5], ["Sb", "2c", 0.25, 0.25, 0.8612]], "relaxed_in": "r²SCAN", "starting_structure": "a calculated one from the Open Quantum Materials Database"}, "ground_state": {"method": "r²SCAN", "program": "dft", "energy_above_hull_meV_per_atom": 44, "magnetic_order": "none"}, "notes_on_the_results": {"notes": ["The free electrons' plasma energy is 3.94 eV (4.2 across c and 3.3 along c). The plasmon is given for light polarised across c, where the crystal conducts best. That polarisation's ε₁ first rises through zero at 1.33 eV, but with an ε₂ of 22 that is too damped to count as a plasmon. The lowest zero that is sharp, or has little loss, is the plasmon at 14.61 eV.", "For light polarised across c, the ε₂ of the transitions between bands is already over 1 at 0.3 eV, the lowest energy that is looked at, so no onset is given. A clear window, in which it stays under 1 just above the plasmon, is looked for only where the plasmon lies under 5 eV.", "At 633 nm, by axis, ε is −3.9 + 18i across c and 3.8 + 13i along c. Depending on the polarisation, it reflects 57% across c and 43% along c, a contrast of 14 points.", "The absorption of a small sphere of it in water has no strong, clear peak between 0.5 and 5 eV, but rises to 50 μm² per μm³ by 5 eV. The sphere's plasmon needs ε₁ near −3.5 and a small ε₂.", "From 3.78 eV to 6.16 eV, ε₁ is negative for one polarisation and positive for another, and that is the widest of several such stretches. But to count as hyperbolic it has to be larger in size than ε₂ in both, and no such range is 0.05 eV wide. Within that stretch it comes nearest at 4.47 eV, where ε is −1.7 + 8.0i across c and 1.4 + 7.0i along c."]}, "run_times": {"this_property": ["r²SCAN single point with independent-particle optics (10 atoms, 294 k-points, 147-point k-mesh for the optics, 184 bands, k·p interpolation between the k-points): 2.2 min on 4 vCPUs (AMD EPYC)."]}}